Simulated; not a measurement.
{"formula": "Na4Pm3SmS8", "space_group": "R-3m", "property": "band gap", "method": {"name": "HSE06, without phonons or spin–orbit coupling", "program": "our DFT code", "known_error": "In our tests on six semiconductors with 4f electrons in the core, HSE06's gap was narrower than the measured one, mostly an edge of absorption, by 0.35 eV on average and by up to 0.6."}, "notes": ["Whether the gap is direct is left open, since the calculated cell is nearly 4 copies of a smaller one, whose bands it folds together.", "Real 4f levels can lie within the gap, and absorb light below it.", "The remaining notes are on the crystal's structure and ground state.", "Pm and Sm are calculated as trivalent, with their 4f electrons held in the core, so those moments and levels are left out. Their PAW files are pslibrary's, regenerated with an added f projector that was set by agreement with VASP.", "Sm's empty 4f level may really lie below the conduction band, and narrow the gap."], "structure": {"cell": {"a": 8.169, "c": 19.919}, "sites": [["Na", "3a", 0, 0, 0], ["Na", "9e", 0.5, 0, 0], ["Pm", "9d", 0.5, 0, 0.5], ["Sm", "3b", 0, 0, 0.5], ["S", "6c", 0, 0, 0.2447], ["S", "18h", 0.1659, 0.8341, 0.5778]], "relaxed_in": "r²SCAN", "starting_structure": "a calculated one from the Alexandria database"}, "values": {"band_gap_eV": 3.09, "gap_type": null, "least_direct_gap_eV": null}, "ground_state": {"method": "r²SCAN", "program": "our DFT code", "energy_above_hull_meV_per_atom": 0, "band_gap_eV": 2.56, "magnetic_order_without_4f_moments": "none"}, "run_times": {"this_property": ["Our DFT code, HSE06 single point with band energies (16 atoms, 3×3×3 k-mesh, bands at 3 k-points): 2.3 min on 16 vCPUs (Intel Xeon)."]}}